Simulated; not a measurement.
{"formula": "Hf2CoAl3", "space_group": "P6_3/mmc", "property": "orbital make-up of the electronic states", "method": {"name": "r²SCAN, with Löwdin's projections of the states", "program": "our DFT code", "known_error": "In our tests on 61 crystals, our DFT code and VASP agreed within 0.05 eV on a centre and 1 point on a share nine times in ten, but another choice of orbitals often changes a share by 10 to 60% of itself, and typically moves a centre by 0.1 eV, or by 0.3 for an early metal's d and 0.7 for a metal's p."}, "notes": ["Our DFT code projects the states on free atoms' orbitals, made orthogonal by Löwdin's method, and our own script averages over energy, so counts and shares are approximate.", "A shell's centre is the mean energy of the middle 80% of its filled states, over all its element's atoms, and its marks are the means around their 10% and 90% points. Its count includes its share of the bonds, so a formally empty shell has one too.", "Energies are from the Fermi level, and states are counted down to −12 eV, or −17 for Hf 5d and Al 3p. A shell may have gaps between its marks, so its centre is a mean and needn't be a level. Weight in a distant band can pull a mark far out, and the centre too.", "Densities of states are of both spins, and are converged to about 5%, except beside narrow peaks and in dips. Those at the Fermi level are averaged over about 0.1 eV, so beside a steep edge they take in its tail.", "The rest of the states lies in shells that aren't named, such as most elements' outer s, or in no orbital, as between the atoms. Most metals' empty p shells aren't projected on, so their neighbours' counts and shares take in part of that weight.", "These states are calculated without spin–orbit coupling, which would split Hf 5d.", "The remaining notes are on the crystal's structure and ground state.", "r²SCAN can give a metal moments that are too large, or that the real one lacks, and can choose the wrong order."], "values": {"filled_shells": {"Hf 5d": {"electrons_per_atom": 3.1, "centre_eV": -1.85, "lower_mark_eV": -5.1, "upper_mark_eV": -0.2}, "Co 3d": {"electrons_per_atom": 7.8, "centre_eV": -1.94, "lower_mark_eV": -3.4, "upper_mark_eV": -0.7}, "Al 3p": {"electrons_per_atom": 2.4, "centre_eV": -3.4, "lower_mark_eV": -7.3, "upper_mark_eV": -0.9}}, "states_at_the_fermi_level_per_eV_per_atom": 0.5, "mean_states_per_eV_per_atom_in_ranges_from_the_fermi_level": {"−1.5 to 0 eV": 0.88, "−0.3 to 0 eV": 0.7, "0 to 0.3 eV": 0.37, "0 to 1.5 eV": 0.5}, "shares_at_the_fermi_level_percent": {"Hf 5d": 69, "Co 3d": 13, "Al 3p": 11, "the rest": 7}, "states_at_the_fermi_level_per_eV_per_atom_of_its_element": {"Hf 5d": 1.03, "Co 3d": 0.38, "Al 3p": 0.11}}, "structure": {"cell": {"a": 5.2, "c": 8.257}, "sites": [["Hf", "4f", "1/3", "2/3", 0.0607], ["Co", "2a", 0, 0, 0], ["Al", "6h", 0.8338, 0.6676, 0.25]], "relaxed_in": "r²SCAN", "starting_structure": "a calculated one from the Materials Project"}, "ground_state": {"method": "r²SCAN", "program": "our DFT code", "energy_above_hull_meV_per_atom": 0, "magnetic_order": "ferromagnetic"}, "notes_on_the_results": {"notes": ["Within 1.5 eV of the Fermi level the density of states, per eV and atom and averaged over about 0.1 eV, is highest (1.14) at −1.30 eV. Within 1.5 eV of the Fermi level it is lowest (0.33) at the upper end of that range."]}, "run_times": {"this_property": ["Our DFT code, r²SCAN single point with density of states (12 atoms, 320 k-points, 1,800-point k-mesh for the density of states, spin-polarised): 32 s on 16 vCPUs (AMD EPYC)."]}}